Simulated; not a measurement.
{"fragment": "MoCl3", "formula": "MoCl3", "face": "hexagonal MoSi₂(10-11)", "about": "Part of a network of reactions for the thermal atomic layer deposition of MoSi2 on itself. The slab was cut from the crystal at rev-vdW-DF2's lattice (a = 4.612, c = 6.600 Å), and is 6.8 Å thick, with its lowest 45% of atoms held and Si outermost. In rev-vdW-DF2 it had the lowest surface energy, by only 0.7%, of 24 endings of 6 low-index faces that aren't polar, each in its smallest cell, at chemical potentials midway between those of the film's equilibria with its two neighbouring solids. In rev-vdW-DF2's tests of this slab with Cl, CO and an adatom, a finer k-mesh than the energies' moved an energy of adsorption by up to 0.02 eV (1.5%), a wider cell (where the site was the same) by 0.02 eV (1.3%), and more held layers by 0.03 eV (2.0%), where the percentages are of those energies' mean size. The solid MoSi2 of a cycle's reactions is the usual form, against which this one's static energy is +0.028 eV an atom in rev-vdW-DF2. The film is taken to be this form of the crystal, though it may grow in another, or be amorphous.", "method": "Plane-wave PAW DFT. rev-vdW-DF2 made the structures and vibrations, from starts that learned potentials proposed, and r²SCAN+rVV10, optB88-vdW and RPBE are single points on those structures. optB88-vdW is close kin to rev-vdW-DF2, so their agreement shows little, and RPBE has no dispersion, so it binds large fragments too weakly. A star marks what is adsorbed. Each fragment is alone in its cell on a clean face, where a film that grows is crowded and rough. Energies are electronic, with no zero-point energy unless they say so. The slab is Mo18Si42, with its lowest 27 atoms held, in a cell of 1.07 nm² by 22.5 Å, with a dipole correction. Its k-mesh is 2×2 shifted for structures and 3×3 for energies, which are extrapolated from a Gaussian smearing of 0.2 eV. Each energy had a search for lower electronic states. rev-vdW-DF2's also tested for a magnet, and the other methods have spin only where it found one. Free molecules and solids were relaxed in rev-vdW-DF2 too, in cells and meshes of their own, and each method has one cutoff for them and the slab. Atoms count as bonded within 1.22 times the sum of their covalent radii plus 0.1 Å, and hollows of different stacking aren't told apart. Wavenumbers are with the slab held still, so by the reduced mass the stretch of a bond to one of its atoms is too low, by up to about half where that atom is much the lighter.", "search": "The learned potential PET-MAD relaxed 112 starts, which were made by docking it at random sites. It then tried 64 changes to the lowest. Another learned potential relaxed 144 more starts. DFT relaxed 5 of the proposed structures.", "known_errors": ["Against 9 binding energies of H, O and small molecules on Ru, Rh and Ir, derived from measurements, the mean absolute error was 0.33 eV (29% of the mean size) in rev-vdW-DF2, 0.49 (43%) in r²SCAN+rVV10, 0.33 (29%) in optB88-vdW and 0.29 (25%) in RPBE. In rev-vdW-DF2, all of them were too strong. RPBE's error is mostly that of NH₃ and two alkanes, which it binds too weakly or not at all. In rev-vdW-DF2, 7 differences between them of over 0.2 eV (0.61 on average) were 25% off, and 100% had the right sign. So rev-vdW-DF2 missed our pass mark (0.2 eV and 25%, with differences under 50% off and 85% right in sign). Trends between faces are barely tested. No measured case had a halogen, a precursor or a large ligand, or was on Mo or a compound.", "In all 26 whole reactions that were checked against tabulated enthalpies (of metal halides, carbonyls and RuO₄), all four methods put the way from the gaseous precursor to the film too far uphill, by a mean 1.6 to 1.9 eV a molecule (47% to 57% of the mean size). Their spread doesn't show this error, and how it's shared among the steps is unknown.", "A random 75 early fragments were searched again, about three times as hard and from another seed. In rev-vdW-DF2 that found a state over 0.1 eV lower (3% of a mean formation energy) in 6 of them, by at most 0.8 eV. The larger ones among them had had about 50 to 65 starts on PET-MAD, where later ones have 112."], "first_starts_that_became_something_else_on_PET-MAD": {"MoCl2* + Cl*": 48, "MoCl* + 2 Cl*": 2}, "adsorption_energy_eV": {"reaction": "MoCl3(g) → MoCl3*", "unpaired_electrons_in_the_gas": 3, "rev-vdW-DF2": -3.82, "r²SCAN+rVV10": -3.58, "optB88-vdW": -3.75, "RPBE": -2.06, "range": "1.76 eV, 53% of their mean size (0.24 eV without RPBE)", "signs": "agree"}, "formation_energy_eV": {"reaction": "Mo(solid) + 3 HCl(g) → MoCl3* + 1.5 H2(g)", "rev-vdW-DF2": -2.73, "r²SCAN+rVV10": -2.89, "optB88-vdW": -2.96, "RPBE": -1.49, "range": "1.47 eV, 58% of their mean size (0.23 eV without RPBE)", "signs": "agree"}, "desorption": {"about": "Whole, by detailed balance with an ideal gas, assuming that every collision sticks with no barrier, on 15 sites a nm². It may react sooner. The adsorbate's atoms vibrate harmonically on a rigid slab, with imaginary modes and those under 50 cm⁻¹ raised to that, which understates the entropy of what is loosely bound.", "°C": [200, 300, 400], "rev-vdW-DF2_zero_point_change_on_adsorbing_eV": 0.03, "free_energy_of_adsorption_at_10_Pa_eV": {"rev-vdW-DF2": [-2.34, -2.05, -1.76], "r²SCAN+rVV10": [-2.1, -1.81, -1.52], "optB88-vdW": [-2.27, -1.97, -1.68], "RPBE": [-0.59, -0.29, 0.0]}, "log10_rate_constant_per_s": {"rev-vdW-DF2": [-21.2, -14.3, -9.5], "r²SCAN+rVV10": [-18.6, -12.2, -7.7], "optB88-vdW": [-20.4, -13.7, -8.9], "RPBE": [-2.5, 1.1, 3.7], "range": [18.7, 15.4, 13.2], "range_without_RPBE": [2.6, 2.1, 1.8]}}, "in_rev-vdW-DF2": {"bonded": "Mo to 2 Mo and 3 Si; Cl to 1 Si; Cl to 1 Mo and 1 Si", "bonds_to_the_slab_Å": {"Mo1–Si(s)": [2.38, 2.59, 3.13], "Mo1–Mo(s)": [2.54, 2.83], "Cl2–Si(s)": [2.27], "Cl4–Si(s)": [2.38], "Cl4–Mo(s)": [2.59]}, "own_bonds_Å": {"Mo1–Cl2": 2.62, "Mo1–Cl3": 2.37, "Mo1–Cl4": 2.52}, "bader_charge_e": -1.02, "bader_charges_e": {"Mo1": 0.78, "Cl2": -0.66, "Cl3": -0.53, "Cl4": -0.61}, "work_function_eV": {"clean": 5.07, "with_it": 5.46}, "d_band_centre_of_the_bonded_atoms_when_clean_eV": -0.19, "largest_move_of_a_slab_atom_Å": 0.91, "wavenumbers_cm-1": "59 80 100 115 137 159 177 189 198 232 250 325", "poses_and_their_eV_above_it_on_the_structures_mesh": [["Mo to 2 Mo and 3 Si; Cl to 1 Si; Cl to 1 Mo and 1 Si", 0.0], ["Mo to 2 Mo and 3 Si; Cl to 1 Mo and 1 Si; Cl to 1 Si (×2)", 0.13]], "structure_Å": "Mo1 0.00 0.00 0.66; Cl2 -1.38 -1.96 1.73; Cl3 0.83 0.60 2.79; Cl4 -2.12 1.25 1.19; Mo(s) 0.23 -0.97 -1.67; Mo(s) -1.12 1.91 -1.10; Si(s) -1.93 -2.20 -0.46; Si(s) 1.46 1.53 -0.44; Si(s) 2.25 -1.18 0.14; Si(s) -4.10 0.36 0.22"}, "doubts": ["Some of these results are doubtful; see the notes after them."], "notes_on_the_results": {"doubts": ["It moves an atom of the slab by 0.91 Å, so it doesn't simply lie on the face as that was cut.", "In DFT 2 of its 5 starts didn't stay whole, and the lowest of those became MoCl2* + Cl*, so this minimum may be a high and short-lived one, whose energy is no guide to how strongly the face binds it."]}, "run_times": ["a search for a fragment's poses with the learned potential PET-MAD (64 atoms): 756 s on 16 vCPUs (Intel Xeon).", "relaxations with a learned potential, and not DFT (64 atoms): 26 s on one shared H100.", "rev-vdW-DF2 relaxation of a slab, 6 runs (60 to 64 atoms): 35 to 199 s each on 16 vCPUs (AMD EPYC, Intel Xeon).", "rev-vdW-DF2 single point on a slab, with a search for lower electronic states, 3 runs (60 to 64 atoms): 17 to 488 s each on 16 vCPUs (AMD EPYC, Intel Xeon).", "r²SCAN+rVV10 single point on a slab, with a search for lower electronic states, 2 runs (60 to 64 atoms): 61 to 97 s each on 16 vCPUs (AMD EPYC, Intel Xeon).", "optB88-vdW single point on a slab, with a search for lower electronic states, 2 runs (60 to 64 atoms): 44 to 101 s each on 16 vCPUs (Intel Xeon).", "RPBE single point on a slab, with a search for lower electronic states, 2 runs (60 to 64 atoms): 34 to 62 s each on 16 vCPUs (Intel Xeon).", "rev-vdW-DF2 force constants of an adsorbate by finite differences in the DFT code (64 atoms): 237 s on 16 vCPUs (Intel Xeon)."]}